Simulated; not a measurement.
{"formula": "Zr2CrPd", "space_group": "P4/mmm", "property": "Bader charges", "method": {"name": "r²SCAN, with Bader's analysis of the density", "program": "our DFT code", "known_error": "In our tests on over 100 crystals, our DFT code's and VASP's mean charges of an element differed by 0.01 e in the median, and by about 0.3 e at most, in perchlorates, where our DFT code's match a calculation with all the electrons."}, "notes": ["A Bader charge is not an oxidation state: in a salt it's usually smaller, and in an alloy it also counts how the atoms share the space.", "Our own script averages the atoms' charges, and gives any maximum of the density on a bond between two like atoms of a non-metal or metalloid to those atoms.", "Electrons between the atoms, as in an electride, count as an atom's unless the density has a maximum there.", "The remaining notes are on the crystal's structure and ground state.", "r²SCAN puts the magnetic metals Cr, Fe and Co too low in energy beside many of their compounds, so one that has been made can seem unstable, most of all where that element is among its competing phases.", "r²SCAN can give a metal moments that are too large, or that the real one lacks, and can choose the wrong order."], "structure": {"cell": {"a": 3.232, "c": 6.952}, "sites": [["Zr", "2g", 0, 0, 0.2431], ["Cr", "1c", 0.5, 0.5, 0], ["Pd", "1d", 0.5, 0.5, 0.5]], "relaxed_in": "r²SCAN", "starting_structure": "a calculated one from the Alexandria database"}, "values": {"mean_charges_e": {"Zr": 1.14, "Cr": -0.87, "Pd": -1.42}, "mean_basin_volumes_Å3": {"Zr": 15.8, "Cr": 18.8, "Pd": 22.3}}, "ground_state": {"method": "r²SCAN", "program": "our DFT code", "energy_above_hull_meV_per_atom": 118, "magnetic_order": "ferromagnetic"}, "run_times": {"this_property": ["Our DFT code, r²SCAN single point with Bader charges (4 atoms, 2,890 k-points, spin-polarised): 48 s on 4 vCPUs (AMD EPYC)."]}}